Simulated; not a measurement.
{"formula": "Pd6SnTe2", "space_group": "I4mm", "property": "relaxed structure and formation energy", "method": {"name": "r²SCAN", "program": "dft", "known_error": "On compounds other than oxides and halides in our tests, it missed measured formation enthalpies by 0.06 eV per atom and volumes by 1.6% on average. Its competing phases and elements may have used any of our builds. Put on one zero, their energies agreed within 0.13 meV per atom in nine of ten, but about one magnetic run in fifty ended in another state."}, "notes": ["A learned potential took the relaxation's first steps, and DFT finished it. No distortion of lower symmetry was looked for, except any that an order of spins or orbitals brings, so the crystal may be unstable against one.", "The values with spin–orbit coupling rest on a further run, with no atom moved. All the others leave it out.", "The hull is built from a list of measured and predicted phases of these elements, in the same method. Most of those were relaxed by a learned potential and then loosely by DFT, which in a few left the potential's cell as it was.", "In our tests the cohesive energies of 22 transition metals missed by 0.4 eV per atom on average, and a compound carries its elements' errors in proportion.", "The states at the Fermi level are averaged over about 0.1 eV.", "A label such as Pd1 counts that element's sites, in the structure's order.", "The formation energy is relative to fcc Pd (ferromagnetic in r²SCAN, unlike the real metal; the moments lower that metal by about 10 meV per Pd atom), grey Sn and trigonal Te.", "Our list of phases has no other structure of this formula, so none was compared.", "The relaxed crystal is itself among the listed phases, one from the Materials Project."], "values": {"formation_energy_eV_per_atom": -0.427, "energy_above_hull_meV_per_atom": 16, "cohesive_energy_eV_per_atom": 4.03, "band_gap_eV": 0.0, "states_at_fermi_level_per_eV_per_atom": 0.4, "unenhanced_sommerfeld_coefficient_mJ_per_K2_per_mol_of_atoms": 0.95, "density_g_per_cm3": 9.84, "volume_Å3_per_atom": 18.98, "magnetic_order": "none", "formation_energy_with_spin_orbit_eV_per_atom": -0.417, "band_gap_with_spin_orbit_eV": 0.0, "states_at_fermi_level_with_spin_orbit_per_eV_per_atom": 0.4, "dimensions_of_bonding": 3, "is_polar": true, "nearest_neighbours_Å": {"Pd–Te": 2.61, "Pd–Sn": 2.8, "Pd–Pd": 2.82}, "neighbours": {"Pd1": "8 Pd (4 at 2.82 and 4 at 2.83 Å) and 4 Sn at 2.87 Å [cuboctahedron]", "Pd2": "5 Te (1 at 2.61 and 4 at 2.88 Å) and 4 Pd at 2.97 Å", "Pd3": "2 Te at 2.64 Å, 6 Pd (2 at 2.82 and 4 at 2.86 Å) and 2 Sn at 2.84 Å", "Pd4": "2 Te at 2.74 Å, 2 Sn at 2.80 Å and 8 Pd (2 at 2.83, 4 at 2.86 and 2 at 2.97 Å)", "Sn": "12 Pd (4 at 2.80, 4 at 2.84 and 4 at 2.87 Å) [cuboctahedron]", "Te1": "5 Pd (1 at 2.61 and 4 at 2.64 Å)", "Te2": "8 Pd (4 at 2.74 and 4 at 2.88 Å)"}, "lowest_mixture_of_other_formulas": [{"formula": "Pd3Te2", "space_group": "R32", "share_of_atoms": 0.556, "formation_energy_eV_per_atom": -0.398, "structure_is_from": "OQMD"}, {"formula": "Pd3Sn", "space_group": "Pm-3m", "share_of_atoms": 0.444, "formation_energy_eV_per_atom": -0.5, "structure_is_from": "the Materials Project"}], "energy_above_that_mixture_meV_per_atom": 16}, "measured": ["Measured on Pd6SnTe2 (kojonenite, I4/mmm): density 10.07 g/cm³ (calculated from X-ray cell)."], "structure": {"cell": {"a": 4.051, "c": 20.812}, "sites": [["Pd", "2a", 0, 0, 0], ["Pd", "2a", 0, 0, 0.3009], ["Pd", "4b", 0, 0.5, 0.094], ["Pd", "4b", 0, 0.5, 0.4053], ["Sn", "2a", 0, 0, 0.4981], ["Te", "2a", 0, 0, 0.1752], ["Te", "2a", 0, 0, 0.8169]], "relaxed_in": "r²SCAN", "before_relaxation": {"source": "a calculated one from the Alexandria database", "space_group": "I4mm", "cell": {"a": 4.089, "c": 20.908}, "sites": [["Pd", "2a", 0, 0, 0], ["Pd", "2a", 0, 0, 0.3008], ["Pd", "4b", 0, 0.5, 0.0948], ["Pd", "4b", 0, 0.5, 0.4044], ["Sn", "2a", 0, 0, 0.4981], ["Te", "2a", 0, 0, 0.1755], ["Te", "2a", 0, 0, 0.8161]]}}, "notes_on_the_results": {"notes": ["Through its 5 Te, Pd2 shares edges with 8 Pd, and corners with 16 Pd (Pd–Te–Pd 127 to 167°). Through its 2 Te, Pd3 shares corners with 8 Pd (Pd–Te–Pd 66 to 130°). Through its 2 Te, Pd4 shares edges with 2 Pd, and corners with 10 Pd (Pd–Te–Pd 63 to 127°). That count leaves out Sn.", "No lower state came from starting with parallel spins."]}, "run_times": {"relaxation_and_ground_state": ["The learned potential PET-MAD, first guess at the structure, which DFT may not use (9 atoms): 12 s on 4 vCPUs (Intel Xeon).", "r²SCAN single point, 5 runs (9 atoms): from 13 s (243 k-points, light settings) to 29 s (576 k-points) on 4 vCPUs (AMD EPYC), summing to 1.7 min.", "r²SCAN relaxation (9 atoms, 243 k-points, 5 steps): 25 s on 4 vCPUs (AMD EPYC).", "r²SCAN single point with band energies (9 atoms, 256 k-points, bands at 119 k-points): 37 s on 4 vCPUs (AMD EPYC).", "r²SCAN single point with density of states (9 atoms, 147 k-points, 1,176-point k-mesh for the density of states): 25 s on 4 vCPUs (AMD EPYC).", "r²SCAN+SOC single point with density of states (9 atoms, 147 k-points, 1,176-point k-mesh for the density of states): 30 s on 16 vCPUs (AMD EPYC).", "Together these used 21 vCPU-minutes."]}}